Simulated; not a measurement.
{"formula": "Ti3GeC2", "space_group": "P6_3/mmc", "property": "the elastic constants, and the bulk, shear and Young's moduli, in a hybrid", "method": {"name": "small strains in a hybrid, starting from the crystal as relaxed in HSEsol", "program": "dft", "run_in": "HSEsol", "as_run": ["The DFT code strained the relaxed crystal in HSEsol. Its stresses are corrected for a coarse k-mesh by runs of r²SCAN. r²SCAN has next to no gap there, so that correction is rough."], "in_general": "The crystal is strained slightly along each independent direction, in the hybrid that relaxed it and its own magnetic order. Each cell's atoms are relaxed on a coarse k-mesh, and r²SCAN's change of stress on a fine one corrects for that, except in a magnetic or correlated insulator, or where a strain nearly closes r²SCAN's gap. The moduli are Hill's means at 0 K. The DFT code relaxes the crystal and each strained cell's atoms, and gives the stresses. Our own scripts combine them and fit the constants.", "caveats": ["Those differ slightly, which adds to the error of any difference between the runs, and can by itself fail a check."]}, "caution": "Some of these results are doubtful; see the notes after them.", "values": {"bulk_modulus_in_GPa": 205, "shear_modulus_in_GPa": 153, "Young's_modulus_in_GPa": 368}, "structure": {"cell": {"a": 3.05, "c": 17.649}, "sites": [["Ti", "2a", 0, 0, 0], ["Ti", "4f", "1/3", "2/3", 0.1325], ["Ge", "2b", 0, 0, 0.25], ["C", "4f", "1/3", "2/3", 0.5716]], "relaxed_in": "HSEsol", "starting_structure": "a calculated one from the Materials Project"}, "notes_on_the_results": {"notes": ["The DFT code strained the relaxed crystal in HSEsol. Its stresses are corrected for a coarse k-mesh by runs of r²SCAN. r²SCAN has next to no gap there, so that correction is rough.", "Elastic constants in GPa (atoms relaxed under strains of about 2%, x along a and y in the plane of a and b): C₁₁ = 414, C₁₂ = 109, C₁₃ = 104, C₃₃ = 384, C₄₄ = 158.", "A polycrystal, by Hill's mean: bulk modulus 205 GPa, shear modulus 153 GPa, Young's modulus 368 GPa, Poisson's ratio 0.20.", "With 162 k-points on the coarse mesh in place of 128, the bulk and shear moduli are 205 and 154 GPa, and single strains' stiffnesses move by up to 2%.", "Held at the hybrid's lattice and not its own, and with its atoms relaxed, r²SCAN gives a bulk modulus of 218 GPa and a shear modulus of 152 GPa."], "on_the_method": {"caveats": ["With 162 k-points on the coarse mesh in place of 128, the bulk and shear moduli are 205 and 154 GPa, and single strains' stiffnesses move by up to 2%."]}}, "run_times": {"this_calculation": ["r²SCAN relaxation in a fixed cell for the elastic constants, 5 runs (12 atoms, 1,444 k-points): from 16 s (4 steps) to 2.0 min (6 steps) on 16 vCPUs (AMD EPYC), summing to 4.9 min.", "HSEsol relaxation in a fixed cell for the elastic constants, 4 runs (12 atoms, 128 k-points): from 96 s to 5.2 min (both of those: 5 steps) on 16 vCPUs, summing to 15 min.", "r²SCAN single point for the elastic constants, 8 runs (12 atoms): from 7 s (128 k-points) to 13 s (162 k-points) on 4 vCPUs (Intel Xeon), summing to 76 s.", "r²SCAN single point for the elastic constants, 2 runs (12 atoms, 1,444 k-points): 24 to 25 s each on 4 vCPUs (Intel Xeon).", "r²SCAN single point for the elastic constants, 2 runs (12 atoms, 1,444 k-points): 16 to 20 s each on 16 vCPUs.", "HSEsol single point for the elastic constants, 4 runs (12 atoms, 162 k-points): 44 to 92 s each on 16 vCPUs (AMD EPYC), summing to 4.3 min.", "Together these used 6.9 vCPU-hours."]}}